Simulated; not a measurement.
{"formula": "Ba3B2N4", "space_group": "P2_12_12_1", "property": "relaxed structure and formation energy", "method": {"name": "r²SCAN", "program": "dft", "known_error": "On compounds other than oxides and halides in our tests, it missed measured formation enthalpies by 0.06 eV per atom and volumes by 1.6% on average. Its competing phases and elements may have used any of our builds. Put on one zero, their energies agreed within 0.13 meV per atom in nine of ten, but about one magnetic run in fifty ended in another state."}, "notes": ["A learned potential took the relaxation's first steps, and DFT finished it. No distortion of lower symmetry was looked for, except any that an order of spins or orbitals brings, so the crystal may be unstable against one.", "The hull is built from a list of measured and predicted phases of these elements, in the same method. Most of those were relaxed by a learned potential and then loosely by DFT, which in a few left the potential's cell as it was.", "A label such as Ba1 counts that element's sites, in the structure's order.", "The formation energy is relative to bcc Ba, α-rhombohedral B and N₂ molecules.", "Our list of phases has no other structure of this formula, so none was compared.", "The gap in r²SCAN is typically 20 to 30% too narrow, by our tests."], "values": {"formation_energy_eV_per_atom": -1.225, "energy_above_hull_meV_per_atom": 0, "cohesive_energy_eV_per_atom": 5.41, "band_gap_eV": 2.88, "gap_is_direct": false, "least_direct_gap_eV": 3.04, "density_g_per_cm3": 4.66, "volume_Å3_per_atom": 19.37, "magnetic_order": "none", "dimensions_of_bonding": 3, "is_polar": false, "nearest_neighbours_Å": {"B–N": 1.34, "Ba–N": 2.72}, "neighbours": {"Ba1": "6 N at 2.83 to 3.02 Å [BaN₆ octahedron, angles 80 to 101°]", "Ba2": "6 N at 2.73 to 3.22 Å and 2 B at 2.90 and 2.95 Å [1 more B at 3.26 Å]", "Ba3": "5 N at 2.72 to 3.06 Å and 3 B (1 at 2.87, 1 at 3.01 and 1 at 3.06 Å) [1 more N at 3.29 Å]", "B1 and B2": "2 N at 1.34 to 1.35 Å (171 to 175° apart)", "N1, N2 and N3": "1 B at 1.34 Å and 4 Ba at 2.73 to 3.13 Å", "N4": "1 B at 1.35 Å and 5 Ba at 2.72 to 3.22 Å"}, "lowest_mixture_of_other_formulas": [{"formula": "Ba3B3N5", "space_group": "P-1", "share_of_atoms": 0.611, "formation_energy_eV_per_atom": -1.144, "structure_is_from": "the Materials Project"}, {"formula": "Ba3BN3", "space_group": "P4/mmm", "share_of_atoms": 0.389, "formation_energy_eV_per_atom": -1.004, "structure_is_by_analogy": true}], "energy_above_that_mixture_meV_per_atom": -135}, "measured": ["Measured at an unlisted temperature: a = 4.247 Å, b = 11.056 Å and c = 14.757 Å (Reckeweg et al., Journal of Alloys and Compounds, 2003; COD 1510704). The relaxed volume is 0.7% larger. In the measured cell, the relaxed fractional coordinates put every atom within 0.03 Å of its measured place.", "Measured: volume 19.25 Å³/atom (diffraction)."], "structure": {"cell": {"a": 4.261, "b": 11.063, "c": 14.795}, "sites": [["Ba", "4a", 0.0982, 0.1878, 0.386], ["Ba", "4a", 0.1488, 0.4628, 0.8296], ["Ba", "4a", 0.2263, 0.345, 0.093], ["B", "4a", 0.0952, 0.0002, 0.0209], ["B", "4a", 0.234, 0.1421, 0.7614], ["N", "4a", 0.0678, 0.3995, 0.4954], ["N", "4a", 0.0912, 0.2466, 0.7422], ["N", "4a", 0.148, 0.9662, 0.2839], ["N", "4a", 0.2142, 0.1112, 0.0367]], "relaxed_in": "r²SCAN", "before_relaxation": {"source": "a measured one from the Crystallography Open Database", "space_group": "P2_12_12_1", "cell": {"a": 4.247, "b": 11.056, "c": 14.757}, "sites": [["Ba", "4a", 0.0973, 0.1877, 0.386], ["Ba", "4a", 0.1505, 0.4624, 0.83], ["Ba", "4a", 0.2266, 0.3454, 0.0932], ["B", "4a", 0.0951, 0.0009, 0.0203], ["B", "4a", 0.235, 0.1397, 0.7614], ["N", "4a", 0.0694, 0.4009, 0.4954], ["N", "4a", 0.0923, 0.2457, 0.7426], ["N", "4a", 0.1498, 0.9675, 0.2842], ["N", "4a", 0.2126, 0.1114, 0.0368]]}}, "notes_on_the_results": {"notes": ["Through its 6 N, Ba1 shares edges with 6 Ba, and corners with 6 Ba (Ba–N–Ba 86 to 164°). Through its 6 N, Ba2 shares edges with 6 Ba, and corners with 8 Ba (Ba–N–Ba 86 to 174°). Through its 5 N, Ba3 shares edges with 4 Ba, and corners with 10 Ba (Ba–N–Ba 91 to 174°). That count leaves out B.", "The relaxed crystal is itself among the listed phases, one from the Materials Project, and the Materials Project or the COD lists a sample in its space group.", "No moments survive from a start with parallel spins.", "The band gap is indirect, from a point near k = (0.43, 0.44, 0) to Γ. The least direct gap lies at Γ. Here k is in the reciprocal axes of the conventional cell."]}, "run_times": {"relaxation_and_ground_state": ["The learned potential PET-MAD, first guess at the structure, which DFT may not use (36 atoms): 20 s on 4 vCPUs (Intel Xeon).", "r²SCAN single point (36 atoms, 12 k-points, spin-polarised): 65 s on 4 vCPUs (AMD EPYC).", "r²SCAN single point (36 atoms, 60 k-points): 27 s on 16 vCPUs (AMD EPYC).", "r²SCAN relaxation (36 atoms, 12 k-points, 6 steps): 19 s on 16 vCPUs (AMD EPYC).", "r²SCAN single point with band energies, 2 runs (36 atoms, 12 k-points): 20 s (bands at 14 k-points) and 39 s (bands at 46 k-points) on 16 vCPUs (AMD EPYC).", "Together these used 34 vCPU-minutes."]}}